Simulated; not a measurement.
{"formula": "Rb3Ce3MgSe8", "space_group": "R-3m", "property": "plasma frequency and Fermi velocity", "method": {"name": "r²SCAN+rVV10", "program": "The DFT code and BoltzTraP2 26.3.1", "known_error": "In our tests on 28 metals, its plasma frequencies missed the measured ones by 13% in the median and were mostly too high, most of all in the magnets Fe and FeSn, at 1.7 and 2.6 times the measured."}, "notes": ["BoltzTraP2 interpolated the bands from 146 irreducible k-points. The sums over the Fermi surface are at 300 K, without spin–orbit coupling. The plasma frequency is Drude's, unscreened. All electrons are taken to have one mean free path λ, which isn't calculated. Correlations that make electrons heavier are left out.", "These are the figures of the magnetic order that is given, and can change much with that order.", "Where Ce's 4f states lie at the Fermi level, their correlation can make the real velocity and plasma frequency far lower.", "The remaining notes are on the crystal's structure and ground state.", "r²SCAN leaves the 4f electron of trivalent Ce at the Fermi level, which can make an insulator a metal. A partly filled 4f shell has several states in r²SCAN, and a calculation can end in one that is up to 0.1 eV per atom above the lowest.", "r²SCAN+rVV10 can give a metal moments that are too large, or that the real one lacks, and can choose the wrong order."], "caution": "Some of these results are doubtful; see the notes after them.", "structure": {"cell": {"a": 8.407, "c": 23.943}, "sites": [["Rb", "9d", 0.5, 0, 0.5], ["Ce", "9e", 0.5, 0, 0], ["Mg", "3a", 0, 0, 0], ["Se", "6c", 0, 0, 0.2661], ["Se", "18h", 0.1642, 0.8358, 0.0633]], "relaxed_in": "r²SCAN+rVV10", "starting_structure": "a calculated one from the Alexandria database"}, "values": {"plasma_frequency_eV": 0.12, "rms_fermi_velocity_1e5_m_per_s": 0.12, "resistivity_times_mean_free_path_1e-16_ohm_m2": 450, "lowest_plasma_frequency_eV": 0.01, "highest_plasma_frequency_eV": 0.15, "resistivity_times_mean_free_path_along_best_axis_1e-16_ohm_m2": 302, "resistivity_times_mean_free_path_along_worst_axis_1e-16_ohm_m2": null, "spin_polarisation_of_current_percent": 100}, "ground_state": {"method": "r²SCAN+rVV10", "program": "dft", "energy_above_hull_meV_per_atom": 66, "magnetic_order": "ferromagnetic", "kind_of_order_is_decided_in_this_method": false}, "notes_on_the_results": {"notes": ["The plasma frequency is 0.15 eV in the ab plane and 0.01 along c, with a root mean square of 0.12.", "The resistivity times λ is 302 × 10⁻¹⁶ Ω m² in the ab plane and 21000 along c, with a harmonic mean of 450. A product of over 999 isn't given as a value, since it is only rough, and the k-mesh's noise can make it far too low.", "The mean plasma frequency is 0.12 eV for the majority spin and 0.00 eV for the minority spin, which add in squares. In these sums the two spins have 1.34 and 0.00 states per eV and atom. With one relaxation time, the current's spin polarisation is 100%, in favour of the majority spin.", "A plasma frequency under 0.2 eV may be mostly the k-mesh's noise.", "The remaining notes are on the crystal's structure and ground state.", "The magnetic order is undecided, since the lowest states are too close to rank with confidence.", "The ground state's Fermi level lies less than 0.1 eV above a gap of about 0.7 eV, with 1 electron between them for every 15 atoms, and less than 0.1 eV below a gap of about 0.4 eV, with 2 holes between them for every 15 atoms."]}, "run_times": {"this_property": ["r²SCAN+rVV10 single point with band energies, 5 runs (15 atoms, 6×6×6 k-mesh, spin-polarised): from 79 s (bands at 28 k-points) to 6.4 min (bands at 320 k-points) on 16 vCPUs, summing to 20 min.", "BoltzTraP2, band interpolation and Boltzmann transport, 3 runs (15 atoms, 6 bands): from 2 s (28 irreducible k-points) to 2 s (146 irreducible k-points) on 4 vCPUs (Intel Xeon), summing to 6 s.", "Together these used 5.4 vCPU-hours."]}}